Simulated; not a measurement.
{"formula": "SrSO4", "space_group": "P6_422", "property": "band gap", "method": {"name": "HSE06, without phonons or spin–orbit coupling, but for the values that name the coupling", "program": "dft"}, "structure": {"cell": {"a": 7.32, "c": 6.513}, "sites": [["Sr", "3c", 0.5, 0, 0], ["S", "3d", 0.5, 0, 0.5], ["O", "12k", 0.1317, 0.4503, 0.6977]], "relaxed_in": "r²SCAN", "starting_structure": "a guess, made by putting other elements into another crystal's structure, and relaxing or resizing it with learned potentials"}, "values": {"band_gap_eV": 7.29, "gap_type": "direct", "valence_top_at": "Γ", "conduction_bottom_at": "Γ", "least_direct_gap_eV": 7.29, "band_gap_with_spin_orbit_eV": 7.29}, "ground_state": {"method": "r²SCAN", "program": "dft", "energy_above_hull_meV_per_atom": 21, "band_gap_eV": 6.29, "magnetic_order": "none"}, "notes_on_the_results": {"notes": ["Spin–orbit coupling doesn't change the gap in r²SCAN on this structure, and so is taken not to change HSE06's.", "The remaining notes are on the crystal's structure and ground state.", "The crystal lies 21 meV per atom above another structure of this formula, one built by analogy with a form of SrSeO₄, in space group P2_1/c.", "Another structure of this formula, a measured one (COD 9004483) in space group Pnma, lies 19 meV per atom below the crystal."], "on_the_method": {"known_error": "In our tests on 19 crystals other than halides to which it gave over 6 eV, HSE06 missed the measured gap, mostly an edge of absorption, by 0.65 eV on average, and was usually too narrow."}}, "run_times": {"this_property": ["HSE06 single point with band energies (18 atoms, 3×3×3 k-mesh, bands at 4 k-points): 21 s on 16 vCPUs (AMD EPYC).", "r²SCAN+SOC single point with band energies (18 atoms, 4×4×4 k-mesh, with a search for the band edges over many further k-points): 39 s on 16 vCPUs (AMD EPYC).", "Together these used 16 vCPU-minutes.", "Of these, the runs added for a study of the band edges with spin–orbit coupling (methods run: r²SCAN+SOC) used 10 vCPU-minutes.", "A calculation may also rest on runs that weren't added for it."]}}